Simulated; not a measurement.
{"formula": "YAuAl", "space_group": "P-62m", "property": "orbital make-up of the electronic states", "method": {"name": "r²SCAN, with Löwdin's projections of the states", "program": "our DFT code", "known_error": "In our tests on 61 crystals, our DFT code and VASP agreed within 0.05 eV on a centre and 1 point on a share nine times in ten, but another choice of orbitals often changes a share by 10 to 60% of itself, and typically moves a centre by 0.1 eV, or by 0.3 for an early metal's d and 0.7 for a metal's p."}, "notes": ["Our DFT code projects the states on free atoms' orbitals, made orthogonal by Löwdin's method, and our own script averages over energy, so counts and shares are approximate.", "A shell's centre is the mean energy of the middle 80% of its filled states, over all its element's atoms, and its marks are the means around their 10% and 90% points. Its count includes its share of the bonds, so a formally empty shell has one too.", "Energies are from the Fermi level, and states are counted down to −12 eV, or −17 for Y 4d and Al 3p. A shell may have gaps between its marks, so its centre is a mean and needn't be a level. Weight in a distant band can pull a mark far out, and the centre too.", "Densities of states are of both spins, and are converged to about 5%, except beside narrow peaks and in dips. Those at the Fermi level are averaged over about 0.1 eV, so beside a steep edge they take in its tail.", "The rest of the states lies in shells that aren't named, such as most elements' outer s, or in no orbital, as between the atoms. Most metals' empty p shells aren't projected on, so their neighbours' counts and shares take in part of that weight.", "The d shell of Y is wide enough to take in part of the neighbours' states, so its weight in the filled states and at the Fermi level can be too high.", "These states are calculated without spin–orbit coupling, which would split Au 5d."], "caution": "The crystal's structure or ground state is in some doubt; see the notes after the results.", "values": {"filled_shells": {"Y 4d": {"electrons_per_atom": 2.1, "centre_eV": -2.49, "lower_mark_eV": -6.0, "upper_mark_eV": -0.3}, "Au 5d": {"electrons_per_atom": 9.5, "centre_eV": -5.43, "lower_mark_eV": -6.2, "upper_mark_eV": -4.6}, "Al 3p": {"electrons_per_atom": 2.5, "centre_eV": -2.77, "lower_mark_eV": -6.6, "upper_mark_eV": -0.4}}, "states_at_the_fermi_level_per_eV_per_atom": 0.52, "mean_states_per_eV_per_atom_in_ranges_from_the_fermi_level": {"−1.5 to 0 eV": 0.56, "−0.3 to 0 eV": 0.6, "0 to 0.3 eV": 0.38, "0 to 1.5 eV": 0.41}, "shares_at_the_fermi_level_percent": {"Y 4d": 48, "Al 3p": 29, "Au 5d": 5, "the rest": 18}, "states_at_the_fermi_level_per_eV_per_atom_of_its_element": {"Y 4d": 0.75, "Au 5d": 0.075, "Al 3p": 0.45}}, "structure": {"cell": {"a": 7.262, "c": 4.099}, "sites": [["Y", "3f", 0.4147, 0, 0], ["Au", "1a", 0, 0, 0], ["Au", "2d", "1/3", "2/3", 0.5], ["Al", "3g", 0.7613, 0, 0.5]], "relaxed_in": "r²SCAN", "starting_structure": "a calculated one from the Alexandria database"}, "ground_state": {"method": "r²SCAN", "program": "our DFT code", "energy_above_hull_meV_per_atom": 12, "magnetic_order": "none"}, "notes_on_the_results": {"notes": ["Within 1.5 eV of the Fermi level the density of states, per eV and atom and averaged over about 0.1 eV, is highest (0.77) at the upper end of that range. Within 1.5 eV of the Fermi level it is lowest (0.25) at +0.85 eV.", "The remaining notes are on the crystal's structure and ground state.", "The crystal lies 12 meV per atom above another structure of this formula, one from the Materials Project in space group Pnma."]}, "run_times": {"this_property": ["Our DFT code, r²SCAN single point with density of states (9 atoms, 324 k-points, 1,936-point k-mesh for the density of states): 18 s on 16 vCPUs (AMD EPYC)."]}}